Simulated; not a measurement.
{"material": "amorphous SiO₂/largely crystalline HfO₂ with an oxide layer of La", "family": "dipole layers between amorphous silica and largely crystalline hafnia", "design": {"dopant": "La", "codopant": null, "share": 50}, "added_cations_1e14_per_cm2": {"La": 7.26}, "method": "Learned potentials made this structure. NEP89 quenched the two films, and PET-MAD relaxed them, and then, with every mass set to 25 u, melted the middle of the stack at 5000 K, held it at 3200 K for 4.5 ps, cooled it to 1400 K in 9 ps and then to 100 K, and relaxed it. r²SCAN at 500 eV (PAW, Γ point, dipole correction) then relaxed it for up to 12 steps, towards 0.12 eV/Å. Atoms tagged 0 stayed where the potentials put them, and those tagged 2 moved as one body. The undoped stacks' and crystalline oxides' values were calculated beforehand in the DFT code, with the same PAW files. A threshold shift is the vacuum step of a blank, which is the same stack with a layer of HfO₂, less this stack's.", "check_against_measurements": "This method missed its check: for six elements, differences between mean shifts were 0.32 V off, where 0.25 was allowed and predicting no change gives 0.44. That supports a large change's direction, and not its size. The other quantities are unchecked.", "limits": "There is no silicon channel, gate metal or fixed charge, and the layer was put at the interface by hand. The potentials have no explicit long-range electrostatics. PET-MAD's energies favour large dipoles more than r²SCAN's do, so it probably exaggerates differences between layers. The slab's free faces can set its gap. The melt's height is fixed by an assumed volume for each oxide, which the added thickness mostly repeats.", "note": "This is one small glass. Its step scatters from glass to glass by 0.6 to 1.2 V, depending on the layer, so only the mean of many is a prediction. A state's shares are as the DFT code divides it among the atoms, and another division would give other shares.", "zero_of_the_shifts": "The blank only adds HfO₂ to HfO₂, which should shift nothing, yet its vacuum step lies 0.26 ± 0.05 V from that of the stack with no layer, for an unknown cause. So the zero of these shifts is unsure by about that much, and those from the blank were mostly more negative than the measured ones.", "threshold_shift_of_all_cells_V": {"mean": -0.573, "standard_error": 0.06, "cells": 127, "mean_from_the_stack_with_no_layer": -0.309}, "r2SCAN": {"vacuum_step_hafnia_less_silica_eV": -0.856, "slab_gap_eV": 3.857, "highest_filled_state_shares": {"Si": 0.0, "O": 0.96, "Hf": 0.04, "La": 0.0}, "lowest_empty_state_shares": {"Si": 0.02, "O": 0.31, "Hf": 0.01, "La": 0.66}, "threshold_shift_V": -0.77, "largest_force_left_eV_per_angstrom": 0.057, "dopants": {"La": {"effective_coordination_number": 5.38, "oxygen_bond_angstrom": 2.428, "share_of_its_oxygens_on_Si": 0.41, "share_of_its_oxygens_on_Hf": 0.62}}, "Si_O_Si_bridges": 42, "oxygens_on_one_Si": 12, "O_O_bonds": 0}, "structure_from_the_learned_potentials": {"cell_angstrom": [10.5, 10.5, 30.0], "elements": "Si Si O O Si O O Si O Si Si Si O O O O Si Si O O O O Si O O O O O Si O Si O O O O O Si O Si O Si O O O O O O O O O Si O Si Si Si Si O Si O O O O O Si Si O O O O O O Si O O O O O O Hf O O O O O Hf O O Hf O Hf O O Hf O O O Hf Hf O Hf Hf O O Hf O O O O Hf Hf O Hf Hf Hf O O O O Hf O O O O O O O Hf O Hf Hf O O Hf O O O O Hf Hf Hf O Hf O O O La O La O La O La O O O La O O La O O O La La", "tags": "10011110111001011101001010100101101010011100011111101000111000010011101011221221211222222111112112122221121222212121111222111111212221212121112211111111111111111111", "positions_angstrom": [[6.647, 5.76, 12.045], [10.06, 7.42, 6.55], [2.42, 7.739, 7.689], [3.562, 8.155, 10.072], [10.007, 0.842, 14.606], [0.706, 3.461, 9.713], [7.207, 5.469, 10.56], [6.4, 3.985, 7.097], [4.628, 1.03, 10.534], [4.102, 1.488, 16.229], [7.741, 0.242, 12.639], [7.18, 6.887, 6.244], [9.618, 8.591, 7.602], [5.083, 0.733, 15.118], [2.889, 2.609, 8.613], [0.38, 9.534, 10.074], [10.29, 3.663, 11.024], [7.492, 4.031, 9.881], [6.654, 5.325, 6.154], [0.345, 2.985, 12.356], [2.307, 5.9, 5.893], [6.117, 7.909, 5.513], [4.112, 4.201, 11.897], [0.992, 3.598, 7.087], [4.053, 4.4, 10.283], [8.722, 7.001, 5.684], [10.19, 5.251, 11.304], [6.251, 1.048, 8.66], [8.091, 9.01, 7.967], [5.768, 7.072, 12.259], [3.432, 8.661, 8.539], [2.098, 0.759, 10.875], [2.955, 0.395, 16.597], [0.709, 1.144, 8.534], [5.652, 4.492, 12.467], [4.889, 4.062, 7.666], [9.585, 6.356, 12.287], [2.571, 5.163, 8.367], [4.986, 8.916, 6.138], [3.846, 0.095, 12.772], [1.505, 0.086, 9.493], [9.457, 7.606, 11.26], [0.806, 8.001, 5.646], [0.138, 6.085, 7.311], [6.625, 2.439, 6.516], [1.694, 7.922, 16.888], [7.113, 1.02, 11.374], [8.056, 5.936, 12.936], [6.463, 9.967, 13.305], [8.78, 3.28, 10.493], [3.467, 1.176, 11.611], [2.778, 10.134, 8.532], [9.41, 9.1, 10.663], [1.266, 2.675, 8.422], [3.678, 4.028, 8.733], [6.469, 0.862, 7.036], [3.124, 5.229, 12.664], [4.955, 10.16, 13.913], [4.352, 8.748, 14.4], [7.447, 4.266, 8.296], [7.717, 10.283, 6.98], [4.834, 8.659, 7.745], [3.55, 8.438, 5.452], [6.118, 1.479, 10.193], [1.484, 5.181, 7.141], [7.299, 7.582, 7.73], [1.432, 4.548, 16.565], [8.219, 9.339, 9.559], [8.49, 1.021, 13.882], [5.354, 0.035, 6.111], [6.241, 3.071, 10.21], [2.321, 7.546, 6.074], [3.472, 2.828, 15.538], [9.742, 0.103, 16.1], [3.586, 4.36, 24.497], [6.031, 7.854, 24.545], [10.286, 7.884, 20.57], [6.351, 6.102, 22.733], [7.468, 0.854, 23.013], [6.613, 8.156, 17.184], [3.63, 6.099, 22.537], [7.638, 9.579, 19.105], [2.414, 7.72, 20.778], [8.885, 9.602, 22.536], [7.469, 4.354, 23.019], [8.839, 7.855, 24.494], [3.585, 0.855, 24.488], [2.22, 7.852, 23.014], [6.026, 0.85, 24.538], [0.823, 4.373, 18.473], [7.65, 0.894, 20.84], [10.198, 4.268, 20.365], [9.163, 9.608, 20.447], [4.821, 3.971, 19.752], [8.833, 0.856, 24.489], [10.073, 9.215, 18.399], [1.174, 7.732, 18.945], [10.133, 6.102, 24.122], [7.75, 6.264, 18.973], [2.22, 4.354, 23.019], [4.884, 9.6, 24.116], [6.35, 2.604, 22.73], [1.105, 9.603, 22.735], [6.603, 4.575, 19.036], [0.558, 10.373, 13.922], [6.03, 4.349, 24.548], [2.252, 2.856, 18.771], [8.878, 2.608, 22.536], [4.882, 6.101, 24.124], [2.216, 0.854, 23.017], [3.629, 2.61, 22.538], [9.181, 6.118, 20.411], [7.471, 7.852, 23.018], [3.431, 2.596, 20.424], [1.101, 6.102, 22.728], [6.81, 4.48, 16.97], [4.906, 7.886, 20.723], [7.738, 7.848, 20.928], [9.017, 2.571, 20.329], [8.837, 4.36, 24.494], [3.633, 9.6, 22.532], [1.1, 2.603, 22.727], [2.415, 0.822, 20.89], [8.788, 7.964, 15.731], [7.441, 2.634, 18.913], [2.573, 4.406, 20.981], [8.39, 9.351, 17.14], [7.331, 0.573, 17.111], [10.132, 9.602, 24.124], [3.715, 6.101, 20.41], [0.781, 7.85, 24.544], [0.776, 0.854, 24.546], [4.882, 2.603, 24.123], [5.184, 6.214, 18.842], [0.78, 4.35, 24.545], [7.671, 4.403, 20.825], [3.589, 7.853, 24.487], [3.731, 9.672, 20.408], [10.131, 2.603, 24.121], [6.377, 7.861, 19.347], [5.11, 9.551, 18.808], [6.334, 0.811, 18.999], [6.356, 9.601, 22.725], [8.879, 6.104, 22.536], [10.349, 2.348, 15.115], [0.411, 8.313, 15.044], [10.358, 6.169, 18.642], [3.823, 4.62, 17.094], [10.14, 0.874, 20.141], [8.248, 2.556, 16.567], [2.416, 9.441, 18.897], [1.528, 3.731, 14.193], [3.524, 2.684, 12.268], [4.84, 1.048, 20.323], [4.624, 6.372, 15.955], [3.944, 8.605, 16.808], [2.455, 5.964, 18.8], [8.945, 9.895, 12.0], [1.078, 0.78, 18.12], [0.093, 6.558, 13.531], [9.969, 2.825, 18.182], [5.007, 1.89, 17.536], [3.63, 7.568, 12.179], [6.843, 6.51, 15.624]]}, "structure_after_r2SCAN": {"cell_angstrom": [10.5, 10.5, 30.0], "elements": "Si Si O O Si O O Si O Si Si Si O O O O Si Si O O O O Si O O O O O Si O Si O O O O O Si O Si O Si O O O O O O O O O Si O Si Si Si Si O Si O O O O O Si Si O O O O O O Si O O O O O O Hf O O O O O Hf O O Hf O Hf O O Hf O O O Hf Hf O Hf Hf O O Hf O O O O Hf Hf O Hf Hf Hf O O O O Hf O O O O O O O Hf O Hf Hf O O Hf O O O O Hf Hf Hf O Hf O O O La O La O La O La O O O La O O La O O O La La", "tags": "10011110111001011101001010100101101010011100011111101000111000010011101011221221211222222111112112122221121222212121111222111111212221212121112211111111111111111111", "positions_angstrom": [[6.64, 5.748, 12.062], [10.06, 7.42, 6.55], [2.42, 7.739, 7.689], [3.584, 8.178, 10.077], [9.879, 1.272, 14.416], [0.652, 3.454, 9.68], [7.038, 5.571, 10.504], [6.4, 3.985, 7.097], [4.633, 1.058, 10.551], [3.774, 1.878, 15.895], [7.737, 0.436, 12.512], [7.18, 6.887, 6.244], [9.618, 8.591, 7.602], [4.849, 1.151, 14.851], [2.889, 2.609, 8.613], [0.357, 9.559, 10.1], [10.241, 3.722, 10.974], [7.404, 4.117, 9.88], [6.654, 5.325, 6.154], [0.221, 3.042, 12.318], [2.307, 5.9, 5.893], [6.117, 7.909, 5.513], [4.088, 4.259, 11.865], [0.992, 3.598, 7.087], [4.05, 4.454, 10.254], [8.722, 7.001, 5.684], [10.28, 5.33, 11.19], [6.251, 1.048, 8.66], [8.091, 9.01, 7.967], [5.838, 7.06, 12.518], [3.432, 8.661, 8.539], [2.057, 0.843, 10.813], [2.641, 0.779, 16.244], [0.709, 1.144, 8.534], [5.638, 4.486, 12.452], [4.889, 4.062, 7.666], [9.584, 6.366, 12.189], [2.571, 5.163, 8.367], [4.986, 8.916, 6.138], [3.714, 0.131, 12.692], [1.491, 0.089, 9.482], [9.38, 7.644, 11.225], [0.806, 8.001, 5.646], [0.138, 6.085, 7.311], [6.625, 2.439, 6.516], [1.175, 8.418, 16.539], [7.233, 1.087, 11.152], [8.115, 5.814, 12.822], [6.409, 10.295, 13.198], [8.699, 3.432, 10.521], [3.41, 1.258, 11.558], [2.778, 10.134, 8.532], [9.37, 9.152, 10.666], [1.266, 2.675, 8.422], [3.678, 4.028, 8.733], [6.469, 0.862, 7.036], [3.145, 5.367, 12.566], [4.908, 10.434, 13.807], [4.504, 8.973, 14.34], [7.447, 4.266, 8.296], [7.717, 10.283, 6.98], [4.834, 8.659, 7.745], [3.55, 8.438, 5.452], [6.087, 1.544, 10.148], [1.484, 5.181, 7.141], [7.299, 7.582, 7.73], [1.054, 4.962, 16.326], [8.202, 9.372, 9.548], [8.416, 1.419, 13.606], [5.354, 0.035, 6.111], [6.165, 3.134, 10.172], [2.321, 7.546, 6.074], [3.156, 3.216, 15.204], [9.457, 0.462, 15.824], [3.091, 4.841, 24.108], [5.536, 8.335, 24.155], [9.813, 8.351, 20.244], [5.856, 6.583, 22.343], [6.973, 1.335, 22.623], [6.17, 8.641, 16.845], [3.135, 6.58, 22.147], [7.184, 10.056, 18.73], [1.933, 8.19, 20.42], [8.39, 10.083, 22.146], [6.974, 4.834, 22.629], [8.344, 8.336, 24.104], [3.09, 1.336, 24.098], [1.724, 8.332, 22.625], [5.531, 1.331, 24.148], [0.442, 4.831, 18.242], [7.19, 1.374, 20.454], [9.729, 4.743, 20.068], [8.702, 10.087, 20.073], [4.358, 4.458, 19.346], [8.338, 1.337, 24.1], [9.609, 9.65, 18.087], [0.684, 8.208, 18.62], [9.638, 6.583, 23.732], [7.31, 6.743, 18.594], [1.725, 4.834, 22.629], [4.389, 10.081, 23.727], [5.855, 3.085, 22.341], [0.61, 10.084, 22.345], [6.17, 5.061, 18.652], [0.461, 10.807, 13.778], [5.535, 4.83, 24.159], [1.854, 3.27, 18.387], [8.383, 3.088, 22.147], [4.387, 6.582, 23.735], [1.721, 1.335, 22.628], [3.134, 3.091, 22.149], [8.714, 6.588, 20.053], [6.976, 8.333, 22.629], [3.0, 3.065, 20.052], [0.606, 6.583, 22.338], [6.369, 4.949, 16.588], [4.432, 8.373, 20.344], [7.264, 8.329, 20.553], [8.569, 3.043, 19.942], [8.342, 4.841, 24.105], [3.138, 10.081, 22.143], [0.604, 3.084, 22.338], [1.96, 1.306, 20.5], [8.325, 8.435, 15.332], [6.999, 3.121, 18.531], [2.06, 4.886, 20.549], [7.972, 9.805, 16.781], [6.993, 1.064, 16.742], [9.637, 10.082, 23.734], [3.258, 6.595, 20.03], [0.286, 8.331, 24.155], [0.28, 1.335, 24.156], [4.386, 3.084, 23.734], [4.744, 6.702, 18.468], [0.285, 4.831, 24.155], [7.193, 4.888, 20.445], [3.094, 8.334, 24.097], [3.278, 10.172, 20.034], [9.636, 3.084, 23.732], [5.93, 8.342, 18.982], [4.661, 10.031, 18.448], [5.907, 1.286, 18.618], [5.86, 10.082, 22.335], [8.384, 6.585, 22.146], [10.143, 2.745, 15.033], [-0.031, 8.694, 14.678], [9.929, 6.609, 18.324], [3.443, 4.971, 16.83], [9.681, 1.341, 19.759], [7.855, 3.067, 16.207], [1.96, 9.894, 18.544], [1.244, 4.22, 14.054], [3.489, 2.76, 12.187], [4.399, 1.529, 19.944], [4.032, 6.744, 15.605], [3.454, 8.955, 16.58], [2.04, 6.495, 18.417], [8.898, 9.915, 12.034], [0.648, 1.233, 17.714], [0.079, 6.615, 13.432], [9.54, 3.333, 17.891], [4.628, 2.342, 17.21], [3.661, 7.675, 12.23], [6.289, 7.055, 15.223]]}, "run_times": ["melt and quench of 2 cells with the learned potential PET-MAD, 64 runs (164 atoms): 2,375 to 5,383 s each on 4 vCPUs (AMD EPYC, Intel Xeon).", "r²SCAN relaxation, 128 runs (164 atoms): 133 to 978 s each on 16 vCPUs (AMD EPYC, Intel Xeon).", "HSE06 single point, 4 runs (164 atoms): 462 to 799 s each on 16 vCPUs (AMD EPYC, Intel Xeon)."]}